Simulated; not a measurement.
{"title": "HCl breaking the last Si–Ge back bond of (*Ge)SiH(OH)₂, on Ge(111), with one H on each top Ge atom", "sort": "cleavage of the last back bond", "process": "chemical etching, by neutral molecules or atoms in a vacuum, with no ions, light or solvent", "equation": "(*Ge)SiH(OH)₂ + HCl(g) → *GeH + SiHCl(OH)₂(g)", "notation": "A star marks an atom that is bound to the rest of the solid, a dot a dangling bond, and (g) one molecule or atom in the gas.", "surface": "Ge(111), with one H on each top Ge atom. In place of one H, a further Si atom with H, OH and OH was bound to the surface.", "molecules": ["HCl, hydrogen chloride"], "series": [{"series": "A molecule breaks one of a surface atom's bonds (the proton's relay: none; the surface: Ge(111), with one H on each top Ge atom; the site: 1; the bond: to *Ge (a back bond); the atom's end groups: H(OH)₂; the atom's bonds to the solid: 1; the added atom: Si)", "what_changes": "the etchant", "here": "HCl"}, {"series": "A molecule breaks one of a surface atom's bonds (the etchant: HCl; the proton's relay: none; the surface: Ge(111), with one H on each top Ge atom; the site: 1; the bond: to *Ge (a back bond); the atom's bonds to the solid: 1; the added atom: Si)", "what_changes": "the atom's end groups", "here": "H(OH)₂"}], "method": {"slab": "The slab was cut from the bulk crystal, with 3 bilayers and an H-capped back. The lowest bilayer and its H are held. For this record DFT relaxed all but the 27 held atoms of the slab's 77 (Ge₅₄SiH₂₀O₂), in a periodic cell of 12.00 by 12.00 Å at 120° (1.25 nm²) that is 27.5 Å high. The cell's sides and the held atoms' places were set beforehand, with our DFT code, another plane-wave PAW code.", "dft": "Plane-wave PAW DFT in VASP 6.6.1, with a cutoff of 500 eV, a 2×2 mesh of k-points shifted from Γ by 0.5 and 0.5 of a step, Gaussian smearing of 0.01 eV and a dipole correction. Each gas is one molecule in a box, at the same cutoff. The PAW datasets are VASP's Cl_h, Ge_GW, Ge_d, H_GW, O_GW_new and Si, whose projectors are applied in real space on slabs. Of an element's two, the one with the d shell as valence is for its atoms in the bonds that the search named, those that leave, those bound to N, O or F before the step, and a gas's. Structures were converged on r²SCAN+rVV10's own forces, to 0.045 eV/Å unless a doubt says otherwise, by our optimiser, in which a learned potential only chooses the next point. Each energy is then a single point from a fresh start, with its total moment held at a whole number. Where a closed shell on a slab had orbitals that polarise easily, or a narrow gap, a start with opposed moments was tried too, and a triplet if that won, if the gap was narrow or, in r²SCAN+rVV10, if one atom had filled and empty levels close together. A molecule with a small gap was tried at other total moments. Other methods began from r²SCAN+rVV10's moments, and on a slab kept an open shell's total. The lowest state is given, and that search can miss a lower one. The values in HSE06-D3(BJ), rev-vdW-DF2 and RPBE are such single points on r²SCAN+rVV10's structures, and not those methods' own minima or saddles. RPBE has no dispersion term, so can put a state that dispersion binds, as it does a large adsorbed molecule, far too high. Short launches in RPBE start each run, seed its spins, and print the charges of r²SCAN+rVV10's orbitals, which they then hold still. Their energies and forces, of which VASP can warn, aren't used. HSE06's exact exchange is on VASP's coarser grid (PRECFOCK = Fast), which by an estimate puts about 1% of such cases off by 0.02 to 0.05 eV, or over 10% of a small value.", "search": "Paths were searched with the potential PET-MAD (PET-MAD-S 1.6, learned from r²SCAN without spin), with D3(BJ) added. From 1 choice of reacting atoms it relaxed 144 poses with the bonds half made, tried to climb from 18 of them to saddles, and drove the bonds from 10 other starts, and found 27 paths, repeats included. 3 of the lowest paths were then tried in DFT. The record gives one that runs downhill from the gas if there is one, and otherwise the lowest, preferring those without side reactions. Each saddle has a negative curvature in DFT, and was followed down on both sides. A lower path, or another reaction altogether, may exist. Any barrier between the gas and the path's start wasn't searched for in DFT. Beside those counts, a second search from 40 new starts, with another learned potential, offered DFT one further path. The lowest product was also sought by a second search, from new starts.", "clusters": "A value “on a cluster” is the slab's in HSE06-D3(BJ), plus the named method's less HSE06-D3(BJ)'s on H13ClGe4O2Si, which is cut from each structure around the reacting atoms, with H on its 9 cut bonds. A gas is its own cluster. Those runs are PySCF's, all-electron and scalar-relativistic (X2C), with density fitting and no counterpoise correction. The functionals are in x2c-TZVPPall with added diffuse functions, and the VV10 and rVV10 terms are evaluated on densities that were converged without them. CCSD(T) is on restricted Hartree–Fock orbitals in x2c-TZVPPall, with a frozen core, and without the empty natural orbitals that MP2 and HSE06 hardly fill. MP2 adds those orbitals and the step to x2c-QZVPPall with diffuse functions, without extrapolating. Whatever the cluster leaves out, such as most of a molecule's binding by dispersion, stays the hybrid's. As a test of the cut, the change from r²SCAN+rVV10 to HSE06-D3(BJ) in the barrier differs by 0.00 eV between cluster and slab, or 0% of that value. In six steps of deposition, ωB97M-V's values on a cluster lay a mean 0.07 eV (6%) from its values on the whole slab in our DFT code, mostly binding more, and 0.19 eV (25%) for one adsorption.", "zero_point_terms": "They are harmonic, from the vibrations of 12 atoms at and around the reacting bonds, with all the others held. DFT's are from central differences of 0.03 Å, which soften the turning of an X–H, so that a free H₂'s or HF's reads up to about 200i cm⁻¹. "}, "known_errors": ["Where 17 saddles from the same search were set against experiments, mostly for small molecules on silicon and metals, r²SCAN+rVV10's energy from the gas was off by 0.38 eV on average (70% of their mean size), and too low in 16. Against seven measured activation energies of eliminations from silanes, halodisilanes and germanes in the gas, r²SCAN+rVV10 with zero-point terms was off by 0.18 eV on average (8%), and missed our mark on the changes between like reactions (0.28 eV off, or about 100% of their mean size). On those molecules ωB97M-V (7%) and CCSD(T) (5%) met our marks. The highest step of one atom's removal didn't predict the measured activation energies of eight whole etches of Si and SiO₂, and missed our mark. Three of those, all by halogens or their atoms, had a stage for which no path to a stable product was found, and the other five were off by 0.8 eV on average (about 80%). These checks, and any counts of repeated searches, are from calculations in our DFT code, another code. The quickest 26 of 28 steps that were searched afresh in both codes had the same sort of outcome, though in one a search found only a part of the path. Their r²SCAN+rVV10 barriers and other energies differed by a mean 0.018 eV (under 2%), and by at most 0.05 eV but for two reaction energies (0.13 and 0.28 eV), whose searches probably found different products. The other 2 weren't compared.", "In a random 44 steps with a whole barrier, a harder search from another seed moved that by a mean 0.04 eV (3%), and lowered no highest saddle by over 0.05 eV, but in two it found only a barrier 0.3 or 0.5 eV (5 or 48%) higher. Of eight with a partial or stray path, it lowered one by 1.05 eV (75% of those barriers' mean). Of 11 with no barrier, it gave a saddle in one. ", "Energies are electronic ones, extrapolated to no smearing, with no zero-point, thermal or entropy terms and no spin–orbit coupling. They hold for this slab and coverage, and the slab's size wasn't varied for this case."], "reacting_bonds": {"mechanism_searched": "The reacting Si atom gains Cl, and the Ge atom from which it parts gains H.", "site_and_mechanism": "directly", "bonds_to_form": ["Si72–Cl78", "Ge46–H79"], "bonds_to_break": ["Cl78–H79", "Si72–Ge46"]}, "outcome": "One saddle was found on the path.", "values": [{"quantity": "barrier", "definition": "The energy of the saddle less that of the adsorbed complex. The path itself starts 0.12 eV above the latter, and no barrier between those two was calculated.", "eV": {"r²SCAN+rVV10": 1.15, "CCSD(T) on a cluster": 1.48, "HSE06-D3(BJ)": 1.27, "rev-vdW-DF2": 1.1, "RPBE": 1.37, "ωB97M-V on a cluster": 1.4}, "agreement": "The slab's 3 methods with dispersion span 0.17 eV, or 15% of r²SCAN+rVV10's value.", "zero_point_term_to_add_eV": {"r²SCAN+rVV10": -0.06}}, {"quantity": "saddle's energy from the gas", "definition": "The energy of the saddle less that of the reactants apart. It's negative where the saddle lies below the gas's level.", "eV": {"r²SCAN+rVV10": 0.81, "CCSD(T) on a cluster": 1.19, "HSE06-D3(BJ)": 0.92, "rev-vdW-DF2": 0.77, "RPBE": 1.32, "ωB97M-V on a cluster": 1.09}, "agreement": "The slab's 3 methods with dispersion agree on the sign, and span 0.15 eV, or 19% of r²SCAN+rVV10's value. RPBE, without dispersion, has the same sign as r²SCAN+rVV10.", "zero_point_term_to_add_eV": {"r²SCAN+rVV10": 0.01}}, {"quantity": "reverse barrier", "definition": "The energy of the saddle less that of the path's end.", "eV": {"r²SCAN+rVV10": 1.76, "CCSD(T) on a cluster": 2.1, "HSE06-D3(BJ)": 1.77, "rev-vdW-DF2": 1.61, "RPBE": 2.14, "ωB97M-V on a cluster": 2.05}, "agreement": "The slab's 3 methods with dispersion span 0.16 eV, or 9% of r²SCAN+rVV10's value.", "zero_point_term_to_add_eV": {"r²SCAN+rVV10": -0.03}}, {"quantity": "adsorption energy", "definition": "The energy of the adsorbed complex less that of the reactants apart. It's negative where the gas binds, before it reacts. Only places near the reacting sites were searched.", "eV": {"r²SCAN+rVV10": -0.34, "CCSD(T) on a cluster": -0.3, "HSE06-D3(BJ)": -0.35, "rev-vdW-DF2": -0.33, "RPBE": -0.04, "ωB97M-V on a cluster": -0.31}, "agreement": "The slab's 3 methods with dispersion agree on the sign, and span 0.02 eV, or 6% of r²SCAN+rVV10's value. RPBE, without dispersion, has the same sign as r²SCAN+rVV10.", "zero_point_term_to_add_eV": {"r²SCAN+rVV10": 0.06}}, {"quantity": "reaction energy", "definition": "The energy of the products apart less that of the reactants apart. It's negative where the step releases energy. The surface after was relaxed from this path's end, and may not be in its lowest form.", "eV": {"r²SCAN+rVV10": -0.72, "CCSD(T) on a cluster": -0.63, "HSE06-D3(BJ)": -0.54, "rev-vdW-DF2": -0.61, "RPBE": -0.94, "ωB97M-V on a cluster": -0.68}, "agreement": "The slab's 3 methods with dispersion agree on the sign, and span 0.18 eV, or 25% of r²SCAN+rVV10's value. RPBE, without dispersion, has the same sign as r²SCAN+rVV10.", "zero_point_term_to_add_eV": {"r²SCAN+rVV10": 0.04}}, {"quantity": "reaction energy before anything leaves", "definition": "The energy of the path's end less that of the reactants apart.", "eV": {"r²SCAN+rVV10": -0.95, "CCSD(T) on a cluster": -0.91, "HSE06-D3(BJ)": -0.85, "rev-vdW-DF2": -0.84, "RPBE": -0.81, "ωB97M-V on a cluster": -0.96}, "agreement": "The slab's 3 methods with dispersion agree on the sign, and span 0.11 eV, or 12% of r²SCAN+rVV10's value. RPBE, without dispersion, has the same sign as r²SCAN+rVV10.", "zero_point_term_to_add_eV": {"r²SCAN+rVV10": 0.04}}, {"quantity": "desorption energy of what leaves", "definition": "The energy of the products apart less that of the path's end. It includes the surface's relaxation afterwards, and no barrier to it was searched for.", "eV": {"r²SCAN+rVV10": 0.23, "CCSD(T) on a cluster": 0.28, "HSE06-D3(BJ)": 0.31, "rev-vdW-DF2": 0.23, "RPBE": -0.13, "ωB97M-V on a cluster": 0.28}, "agreement": "The slab's 3 methods with dispersion agree on the sign, and span 0.08 eV, or 35% of r²SCAN+rVV10's value. RPBE, without dispersion, has the opposite sign to r²SCAN+rVV10.", "zero_point_term_to_add_eV": {"r²SCAN+rVV10": 0.0}}], "rate_constants": {"about": "log₁₀ of rates in s⁻¹ over one saddle at one site, by harmonic transition-state theory. Each takes its method's energies, and r²SCAN+rVV10's quantum vibrations of the atoms that the zero-point terms cover, with those under 50 cm⁻¹ raised to that. The spread is that of the methods with dispersion. It isn't the whole error, since tunnelling, other paths, anharmonic motion and the other atoms' entropy are left out. None is given where a barrier is too low for the theory, or from a molecule that the method binds by under 3kT. They haven't been checked against measurements, and aren't rates of growth or etching.", "tables": [{"of": "From the gas over the saddle. It's for a free site and an ideal gas at 1 Torr, and holds while adsorbed molecules mostly desorb again. None is given where they would mostly fill the site.", "rates": [{"celsius": 25, "log10_per_second": {"r²SCAN+rVV10": -11.5, "CCSD(T) on a cluster": -17.9, "HSE06-D3(BJ)": -13.4, "rev-vdW-DF2": -10.9, "RPBE": -20.2, "ωB97M-V on a cluster": -16.3}, "spread_in_decades": 7.0}, {"celsius": 250, "log10_per_second": {"r²SCAN+rVV10": -5.7, "CCSD(T) on a cluster": -9.4, "HSE06-D3(BJ)": -6.8, "rev-vdW-DF2": -5.4, "RPBE": -10.7, "ωB97M-V on a cluster": -8.5}, "spread_in_decades": 4.0}, {"celsius": 600, "log10_per_second": {"r²SCAN+rVV10": -2.5, "CCSD(T) on a cluster": -4.7, "HSE06-D3(BJ)": -3.2, "rev-vdW-DF2": -2.3, "RPBE": -5.5, "ωB97M-V on a cluster": -4.2}, "spread_in_decades": 2.4}]}, {"of": "From the adsorbed complex over the saddle. The molecule can desorb instead, so this doesn't rank gases by how readily they react.", "rates": [{"celsius": 25, "log10_per_second": {"r²SCAN+rVV10": -6.6, "CCSD(T) on a cluster": -12.2, "HSE06-D3(BJ)": -8.6, "rev-vdW-DF2": -5.7, "RPBE": null, "ωB97M-V on a cluster": -10.9}, "spread_in_decades": 6.5}, {"celsius": 250, "log10_per_second": {"r²SCAN+rVV10": 1.3, "CCSD(T) on a cluster": -1.9, "HSE06-D3(BJ)": 0.2, "rev-vdW-DF2": 1.8, "RPBE": null, "ωB97M-V on a cluster": -1.2}, "spread_in_decades": 3.7}, {"celsius": 600, "log10_per_second": {"r²SCAN+rVV10": 5.5, "CCSD(T) on a cluster": 3.6, "HSE06-D3(BJ)": 4.8, "rev-vdW-DF2": 5.8, "RPBE": null, "ωB97M-V on a cluster": 4.0}, "spread_in_decades": 2.2}]}, {"of": "Backwards from the path's end over the saddle. The molecule can desorb instead, so this doesn't rank gases by how readily they react.", "rates": [{"celsius": 25, "log10_per_second": {"r²SCAN+rVV10": -17.7, "CCSD(T) on a cluster": -23.5, "HSE06-D3(BJ)": -17.9, "rev-vdW-DF2": -15.3, "RPBE": null, "ωB97M-V on a cluster": -22.7}, "spread_in_decades": 8.2}, {"celsius": 250, "log10_per_second": {"r²SCAN+rVV10": -5.4, "CCSD(T) on a cluster": -8.6, "HSE06-D3(BJ)": -5.5, "rev-vdW-DF2": -4.0, "RPBE": null, "ωB97M-V on a cluster": -8.2}, "spread_in_decades": 4.6}, {"celsius": 600, "log10_per_second": {"r²SCAN+rVV10": 1.2, "CCSD(T) on a cluster": -0.7, "HSE06-D3(BJ)": 1.2, "rev-vdW-DF2": 2.0, "RPBE": null, "ωB97M-V on a cluster": -0.5}, "spread_in_decades": 2.7}]}]}, "notes": ["A separate search over sites and conformers found no product of this equation alone that lies more than 0.05 eV below this path's."], "states": {"about": "All of these are r²SCAN+rVV10's, unless a key names another method. An atom's number is its place in the cell, and a bonded neighbour is any atom within about 1.3 times the sum of the covalent radii, which at a saddle can be a mere contact. Energies count from the surface before the step, with any arriving gas far away. An imaginary wavenumber is from DFT's curvature along a direction that the optimiser's model gave, so its size is roughly a lower limit. Stiff vibrations are the harmonic ones above 1300 cm⁻¹, of the atoms around the reacting bonds alone. A slab's gap and edges are those of the whole thin slab at its k-points, surface states and underside included, so they aren't the material's own. Those points omit Γ, so they can overstate even the slab's gap, and serve only to compare states. Where a molecule has no bound empty level, its LUMO is a state of its box. The dipole is the whole cell's, and is positive where its positive end is on top. Bader's charges are left out where their basins were doubtful, and on a slab with covalent bonds between like atoms, where their signs can mislead. Hirshfeld's are on another scale, and are usually several times smaller. ", "in_order": [{"state": "the surface before the step", "is": "a minimum", "lengths_Å": {"Si72–Ge46": 2.39}, "stiff_vibrations_per_cm": [2211, 3758, 3774], "bonded_neighbours_Å": {"Ge46": "Si72 2.39, Ge39 2.44, Ge37 2.44, Ge40 2.45", "Si72": "H73 1.48, O74 1.63, O76 1.64, Ge46 2.39"}, "hirshfeld_charges_e": {"Ge46": -0.02, "Si72": 0.38}, "gap_eV": {"r²SCAN+rVV10": 1.48, "HSE06-D3(BJ)": 1.82}, "band_edges_from_the_vacuum_eV": {"r²SCAN+rVV10": {"highest_filled": -5.02, "lowest_empty": -3.53}, "HSE06-D3(BJ)": {"highest_filled": -5.21, "lowest_empty": -3.4}}, "dipole_e_Å": -0.23}, {"state": "the arriving gas", "is": "a molecule of HCl", "lengths_Å": {"Cl78–H79": 1.28}, "stiff_vibrations_per_cm": [2979], "bonded_neighbours_Å": {"Cl78": "H79 1.28", "H79": "Cl78 1.28"}, "hirshfeld_charges_e": {"Cl78": -0.11, "H79": 0.11}, "homo_lumo_gap_eV": {"r²SCAN+rVV10": 7.79, "HSE06-D3(BJ)": 8.3}}, {"state": "the adsorbed complex", "is": "a minimum off the path, the lowest that was found with the gas whole, which may lie at another site", "energy_eV": -0.34, "lengths_Å": {"Cl78–H79": 1.31, "H79–O76": 1.83, "Cl78–H75": 2.53}, "stiff_vibrations_per_cm": [2211, 2580, 3733, 3743], "bonded_neighbours_Å": {"H75": "O74 0.97", "O76": "H77 0.97, Si72 1.66", "Cl78": "H79 1.31", "H79": "Cl78 1.31"}, "hirshfeld_charges_e": {"H75": 0.14, "O76": -0.26, "Cl78": -0.09, "H79": 0.08}, "gap_eV": {"r²SCAN+rVV10": 1.48, "HSE06-D3(BJ)": 1.82}, "dipole_e_Å": -0.24}, {"state": "the path's start", "is": "a minimum", "energy_eV": -0.23, "lengths_Å": {"Si72–Cl78": 4.05, "Ge46–H79": 4.66, "Cl78–H79": 1.3, "Si72–Ge46": 2.39}}, {"state": "the saddle", "is": "a saddle", "energy_eV": 0.81, "lengths_Å": {"Si72–Cl78": 2.8, "Ge46–H79": 1.82, "Cl78–H79": 1.79, "Si72–Ge46": 2.72}, "angles_deg": {"H79–Cl78–Si72": 38, "Ge46–Si72–Cl78": 80, "Cl78–H79–Ge46": 157, "Si72–Ge46–H79": 40}, "imaginary_wavenumber_per_cm": 583, "stiff_vibrations_per_cm": [2304, 3624, 3714], "bonded_neighbours_Å": {"Ge46": "H79 1.82, Ge40 2.45, Ge37 2.45, Ge39 2.46, Si72 2.72", "Si72": "H73 1.46, H79 1.76, O74 1.62, O76 1.63, Ge46 2.72", "Cl78": "none", "H79": "Si72 1.76, Ge46 1.82"}, "hirshfeld_charges_e": {"Ge46": 0.05, "Si72": 0.42, "Cl78": -0.21, "H79": -0.02}, "gap_eV": {"r²SCAN+rVV10": 1.49, "HSE06-D3(BJ)": 1.83}, "dipole_e_Å": -0.3}, {"state": "the path's end", "is": "a minimum", "energy_eV": -0.95, "lengths_Å": {"Si72–Cl78": 2.06, "Ge46–H79": 1.54, "Cl78–H79": 3.37, "Si72–Ge46": 4.93}, "stiff_vibrations_per_cm": [2066, 2298, 3766, 3854], "bonded_neighbours_Å": {"Ge46": "H79 1.54, Ge40 2.44, Ge39 2.44, Ge37 2.44", "Si72": "H73 1.47, O76 1.62, O74 1.63, Cl78 2.06", "Cl78": "Si72 2.06", "H79": "Ge46 1.54"}, "hirshfeld_charges_e": {"Ge46": 0.05, "Si72": 0.46, "Cl78": -0.11, "H79": -0.06}, "gap_eV": {"r²SCAN+rVV10": 1.48, "HSE06-D3(BJ)": 1.82}, "dipole_e_Å": 0.09}, {"state": "the surface after the step", "is": "a minimum", "lengths_Å": {"Ge46–H79": 1.54}, "stiff_vibrations_per_cm": [2038], "bonded_neighbours_Å": {"Ge46": "H79 1.54, Ge39 2.44, Ge40 2.44, Ge37 2.44", "H79": "Ge46 1.54"}, "hirshfeld_charges_e": {"Ge46": 0.05, "H79": -0.06}, "gap_eV": {"r²SCAN+rVV10": 1.49, "HSE06-D3(BJ)": 1.82}, "band_edges_from_the_vacuum_eV": {"r²SCAN+rVV10": {"highest_filled": -4.69, "lowest_empty": -3.2}, "HSE06-D3(BJ)": {"highest_filled": -4.87, "lowest_empty": -3.05}}, "dipole_e_Å": 0.0}, {"state": "the leaving gas", "is": "a molecule of SiH₃O₂Cl", "lengths_Å": {"Si72–Cl78": 2.06}, "stiff_vibrations_per_cm": [2305, 3844, 3850], "bonded_neighbours_Å": {"Si72": "H73 1.47, O74 1.62, O76 1.63, Cl78 2.06", "Cl78": "Si72 2.06"}, "hirshfeld_charges_e": {"Si72": 0.46, "Cl78": -0.14}, "homo_lumo_gap_eV": {"r²SCAN+rVV10": 7.7, "HSE06-D3(BJ)": 8.18}}]}, "structures": {"about": "Positions in Å of the reacting groups and the atoms that hold them, with the vacuum along +z. The minima and saddles are r²SCAN+rVV10's. The slab is periodic in its plane, so two bonded atoms may be printed a cell apart.", "the path's start": "Ge37 2.01 8.08 14.06; Ge39 4.01 4.63 14.07; Ge40 5.99 8.06 14.05; Ge46 3.99 6.92 14.90; Si72 4.08 6.95 17.29; H73 2.81 6.49 17.89; O74 5.33 5.99 17.75; H75 5.11 5.11 18.08; O76 4.29 8.49 17.79; H77 4.98 9.03 17.38; Cl78 3.84 3.14 18.65; H79 3.06 3.27 17.63", "the saddle": "Ge37 1.98 8.10 14.10; Ge39 4.01 4.59 14.10; Ge40 6.03 8.09 14.09; Ge46 4.01 6.92 14.85; Si72 3.98 7.63 17.47; H73 2.65 7.39 18.05; O74 5.36 7.43 18.29; H75 5.52 6.50 18.53; O76 3.97 9.21 17.04; H77 4.84 9.65 16.99; Cl78 4.01 4.84 17.70; H79 4.02 6.17 16.50", "the path's end": "Ge37 2.01 8.08 14.06; Ge39 4.01 4.62 14.06; Ge40 5.99 8.09 14.08; Ge46 4.00 6.92 14.85; Si72 6.09 7.29 19.30; H73 4.91 7.60 20.12; O74 7.50 7.45 20.11; H75 7.79 6.73 20.67; O76 6.07 8.33 18.06; H77 6.77 8.25 17.40; Cl78 5.92 5.34 18.67; H79 3.99 6.92 16.39"}, "run_times": ["relaxations with the learned potential PET-MAD and D3(BJ) (77 atoms): 75 s on 8 vCPUs (AMD EPYC).", "search for the step's paths with the learned potential PET-MAD and D3(BJ) (79 atoms): 2,302 s on 16 vCPUs (AMD EPYC).", "starts for a second search with the learned potential PET-MAD and D3(BJ) (79 atoms): 279 s on 8 vCPUs (AMD EPYC).", "searches for saddles and their ends with a learned potential, and not DFT (79 atoms): 56 s on one shared H100.", "single points on a second search's paths with the learned potential PET-MAD and D3(BJ) (79 atoms): 67 s on 4 vCPUs (AMD EPYC).", "search for the lowest product with the learned potential PET-MAD and D3(BJ) (79 atoms): 132 s on 16 vCPUs (AMD EPYC).", "first guesses at the step's saddles with the learned potential PET-MAD and D3(BJ) (79 atoms): 296 s on 16 vCPUs (AMD EPYC).", "relaxations with a learned potential, and not DFT (72 atoms): 10 s on one shared H100.", "checks of the proposed structures with the learned potential PET-MAD and D3(BJ) (79 atoms): 77 s on 8 vCPUs (Intel Xeon).", "single points of a molecule or a capped cluster in HSE06-D3(BJ), ωB97M-V, r²SCAN+rVV10, in a triple-zeta basis, in PySCF, 4 runs (2 to 19 atoms): 6 to 193 s each on 8 vCPUs (AMD EPYC, Intel Xeon).", "CCSD(T) of a molecule or a capped cluster in a triple-zeta basis, with MP2 in a quadruple-zeta one, in PySCF, 2 runs (14 to 19 atoms): 219 to 2,258 s each on 16 vCPUs (AMD EPYC).", "CCSD(T) of a molecule or a capped cluster in a triple-zeta basis, with MP2 in a quadruple-zeta one, in PySCF, 2 runs (2 to 7 atoms): 8 to 33 s each on 8 vCPUs (AMD EPYC, Intel Xeon).", "single points of a molecule or a capped cluster in HSE06-D3(BJ), ωB97M-V, r²SCAN+rVV10, in a triple-zeta basis, in PySCF, 3 runs (21 atoms): 170 to 171 s each on 16 vCPUs (AMD EPYC).", "CCSD(T) of a molecule or a capped cluster in a triple-zeta basis, with MP2 in a quadruple-zeta one, in PySCF, in which at least one calculation stopped for want of memory, 3 runs (21 atoms): 85 to 97 s each on 16 vCPUs (AMD EPYC).", "CCSD(T) of a molecule or a capped cluster in a triple-zeta basis, with MP2 in a quadruple-zeta one, in PySCF, 3 runs (21 atoms): 1,393 to 2,342 s each on 32 vCPUs (AMD EPYC, Intel Xeon)."]}